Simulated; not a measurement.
{"formula": "Mg2Pd3Ag3", "space_group": "Pmmm", "property": "Bader charges", "method": {"name": "r²SCAN, with Bader's analysis of the density", "program": "our DFT code", "known_error": "In our tests on over 100 crystals, our DFT code's and VASP's mean charges of an element differed by 0.01 e in the median, and by about 0.3 e at most, in perchlorates, where our DFT code's match a calculation with all the electrons."}, "notes": ["Sites are numbered by element in the order of the structure's list, and are given only where an element's atoms differ by 0.05 e or more.", "A Bader charge is not an oxidation state: in a salt it's usually smaller, and in an alloy it also counts how the atoms share the space.", "Our own script averages the atoms' charges, and gives any maximum of the density on a bond between two like atoms of a non-metal or metalloid to those atoms.", "Electrons between the atoms, as in an electride, count as an atom's unless the density has a maximum there."], "structure": {"cell": {"a": 4.046, "b": 4.154, "c": 7.664}, "sites": [["Mg", "2q", 0, 0, 0.2371], ["Pd", "1b", 0.5, 0, 0], ["Pd", "1d", 0.5, 0, 0.5], ["Pd", "1e", 0, 0.5, 0], ["Ag", "1g", 0, 0.5, 0.5], ["Ag", "2t", 0.5, 0.5, 0.2472]], "relaxed_in": "r²SCAN", "starting_structure": "a calculated one from the Alexandria database"}, "values": {"mean_charges_e": {"Mg": 1.59, "Pd": -0.74, "Ag": -0.32}, "charges_of_unlike_sites_e": {"Ag1": -0.35, "Ag2": -0.3}, "mean_basin_volumes_Å3": {"Mg": 5.7, "Pd": 20.3, "Ag": 18.8}}, "ground_state": {"method": "r²SCAN", "program": "our DFT code", "energy_above_hull_meV_per_atom": 13, "magnetic_order": "none"}, "run_times": {"this_property": ["Our DFT code, r²SCAN single point with Bader charges (8 atoms, 700 k-points): 28 s on 4 vCPUs (AMD EPYC)."]}}